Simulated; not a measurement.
{"formula": "Y2Ni3AgSn4", "space_group": "P-4m2", "property": "electric field gradients and quadrupole couplings", "method": {"name": "r²SCAN", "program": "our DFT code", "known_error": "In our tests on 74 crystals, 83 quadrupole couplings of various elements lay typically 10% from the measured ones, and within 25% four times in five, though small ones can be far off."}, "notes": ["The gradients are for atoms at rest. Vzz is the tensor's principal value of largest size. A coupling is the size of eQVzz/h, for the isotope's tabulated quadrupole moment Q (Stone, IAEA, INDC(NDS)-0833, 2021). A site's number counts its element's sites in the structure's order.", "Spin–orbit coupling is left out, which can move the gradients at and beside Sn. In our tests it moved some heavy elements' by next to nothing, and Bi's in Bi₂Se₃ by over half."], "caution": "Some of these results are doubtful; see the notes after them.", "structure": {"cell": {"a": 4.37, "c": 10.466}, "sites": [["Y", "2g", 0, 0.5, 0.2508], ["Ni", "1a", 0, 0, 0], ["Ni", "2g", 0, 0.5, 0.6229], ["Ag", "1b", 0.5, 0.5, 0], ["Sn", "1c", 0.5, 0.5, 0.5], ["Sn", "1d", 0, 0, 0.5], ["Sn", "2g", 0, 0.5, 0.8566]], "relaxed_in": "r²SCAN", "starting_structure": "a guess, made by putting other elements into a known structure and scaling its cell"}, "values": {"sites": {"Y": {"Vzz_1e21_V_per_m2": 2.5, "asymmetry": 0.25}, "Ni1": {"Vzz_1e21_V_per_m2": -0.01}, "Ni2": {"Vzz_1e21_V_per_m2": -1.22, "asymmetry": 0.12, "Vzz_axis": "along c (towards a neighbouring Sn)", "isotope": "61Ni", "quadrupole_coupling_size_MHz": 4.78, "highest_NQR_line_MHz": 2.39}, "Ag": {"Vzz_1e21_V_per_m2": -0.38, "asymmetry": 0.0}, "Sn1": {"Vzz_1e21_V_per_m2": -9.71, "asymmetry": 0.0}, "Sn2": {"Vzz_1e21_V_per_m2": -10.1, "asymmetry": 0.0}, "Sn3": {"Vzz_1e21_V_per_m2": 2.38, "asymmetry": 0.16}}}, "ground_state": {"method": "r²SCAN", "program": "our DFT code", "energy_above_hull_meV_per_atom": 58, "magnetic_order": "none"}, "notes_on_the_results": {"notes": ["By Löwdin's projections, Ni1's d orbitals hold 8.96 electrons, and dxy + dx²−y² − (dxz + dyz)/2 − dz² is +0.05, with z along the axis of Vzz; Ni2's d orbitals hold 8.97 electrons, and dxy + dx²−y² − (dxz + dyz)/2 − dz² is −0.04, with z along the axis of Vzz. These counts move charge from anions to cations, so they compare only between sites with like neighbours, and to about 0.03 electron. A positive imbalance makes Vzz more positive, but uneven p orbitals, which aren't counted, often outweigh it.", "The gradient at Ni1 and Ni2 is less sure than the known error says. In our repeats of gradients over 0.3 × 10²¹ V/m² that passed our other checks, our DFT code's and VASP's sizes differed by over a quarter at 17 of 48 sites of Ni and 12 of 44 of Ir, against 4% of all others.", "At Y, Ag, Sn1, Sn2 and Sn3, a coarser mesh of k-points may change the gradient by up to a quarter, or by 0.04 × 10²¹ V/m² where it is small.", "At Ni1 the asymmetry comes out as 0.00, with Vzz along c, and 61Ni's coupling and highest NQR line as 0.023 and 0.012 MHz. Only Vzz is given as a value, and it shows only that the gradient is near zero, since in a metal so small a one may be mostly the k-mesh's noise."]}, "run_times": {"this_property": ["Our DFT code, r²SCAN single point with electric field gradients, 2 runs (10 atoms): 21 s (968 k-points) and 42 s (1,960 k-points) on 16 vCPUs (AMD EPYC).", "Our DFT code, r²SCAN single point (10 atoms, 432 k-points): 45 s on 4 vCPUs (AMD EPYC).", "Together these used 20 vCPU-minutes."]}}